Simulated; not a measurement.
{"formula": "ZnIn2TeSe3", "space_group": "P1", "property": "surface energy and band edges", "of": {"face": "(1 0 -1)", "terminations": ["Se, with In at 0.74 Å beneath it as cut", "Se, with Zn at 0.65 Å beneath it as cut"]}, "method": {"name": "r²SCAN+rVV10 on a slab", "program": "dft"}, "notes": ["The cut breaks 2.6 In–Se (2.61 Å) and 2.6 Zn–Se (2.47 Å) bonds per nm², for the two new faces together.", "The slab's two sides differ, so its energy and stress are their means, and any pair of numbers is in the order of the terminations.", "The slab is bare and stoichiometric. A learned potential (PET-OMat) chose its cut.", "The values leave out spin–orbit coupling.", "The remaining notes are on the crystal's structure and ground state.", "The gap in r²SCAN+rVV10 is typically 20 to 30% too narrow, by our tests."], "caution": "Some of these results are doubtful; see the notes after them.", "values": {"mean_surface_energy_J_per_m2": null, "ionisation_energy_eV": null, "electron_affinity_eV": null}, "structure": {"cell": {"a": 5.817, "b": 5.836, "c": 7.105, "alpha": 113.3, "beta": 113.18, "gamma": 90.82}, "sites": [["Zn", "1a", 0, 0, 0], ["In", "1a", 0.2588, 0.7745, 0.5139], ["In", "1a", 0.4881, 0.5154, 0.0026], ["Te", "1a", 0.8619, 0.3536, 0.2822], ["Se", "1a", 0.0892, 0.1414, 0.7466], ["Se", "1a", 0.385, 0.9214, 0.26], ["Se", "1a", 0.6464, 0.6243, 0.7455]], "relaxed_in": "r²SCAN+rVV10", "starting_structure": "a calculated one from the Open Quantum Materials Database", "slab": {"atoms": 28, "thickness_A": 20.8, "surface_cell": {"a": 5.84, "b": 7.2, "gamma": 113.7}}}, "ground_state": {"method": "r²SCAN+rVV10", "program": "dft", "energy_above_hull_meV_per_atom": 9, "magnetic_order": "none"}, "notes_on_the_results": {"notes": ["As cut, the slab has an electric field inside, from a polar cut or from charge that passes between its sides, and it wasn't relaxed. Another termination of this face needn't have one. Such a field tilts a slab's levels, and makes its energy depend on its thickness. So its figures are unreliable, and none is given as a value."], "on_the_method": {"known_error": "None applies, since it gives no value."}}, "run_times": {"this_property": ["The learned potential PET-OMat, first guess at the structure, which DFT may not use (7 atoms): 10 s on 4 vCPUs (AMD EPYC).", "The learned potential PET-OMat, screening and relaxations of candidate slabs, 6 runs (at most 128 atoms): from 55 s (1 face) to 4.2 min (14 faces) on 16 vCPUs (AMD EPYC), summing to 10 min.", "r²SCAN+rVV10 single point, 34 runs: from 9 s (14 atoms, 40 k-points) to 4.7 min (56 atoms, 50 k-points, cell with vacuum) on 16 vCPUs (AMD EPYC), summing to 41 min.", "r²SCAN+rVV10 single point, 6 runs (7 atoms): from 10 s to 13 s (both of those: 60 k-points) on 4 vCPUs (AMD EPYC), summing to 69 s.", "r²SCAN+rVV10 relaxation in a fixed cell, 2 runs (6 k-points, cell with vacuum): 78 s (42 atoms, 7 steps) and 3.6 min (56 atoms, 17 steps) on 16 vCPUs (AMD EPYC).", "r²SCAN+rVV10 single point with band energies (56 atoms, 15 k-points, bands at 22 k-points, cell with vacuum): 3.2 min on 16 vCPUs (AMD EPYC).", "r²SCAN+rVV10 single point with band energies, 2 runs (7 atoms, bands at 1 k-point): 8 s (45 k-points) and 16 s (100 k-points) on 4 vCPUs (AMD EPYC).", "HSE06 single point with band energies (7 atoms, 100 k-points, bands at 2 k-points): 40 s on 16 vCPUs (AMD EPYC).", "HSE06 single point (42 atoms, 6 k-points, cell with vacuum): 3.3 min on 16 vCPUs (AMD EPYC).", "Together these used 17 vCPU-hours.", "These runs were for 11 cuts of its faces together."]}}